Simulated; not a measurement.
{"property": "capture of carriers at a defect's level", "host": "Hf₀.₅Zr₀.₅O₂ in hafnia's polar orthorhombic form, with Hf and Zr in alternate (001) planes", "formula": "HfZrO4", "space_group": "Pc", "defect": "Au on a site of Hf", "symbol": "Au_Hf", "level": "(-1/-2)", "series": ["Capture at the levels of Au_Hf in Hf₀.₅Zr₀.₅O₂ in hafnia's polar orthorhombic form, with Hf and Zr in alternate (001) planes", "Capture at the (-1/-2) level of Au_Hf in Hf₀.₅Zr₀.₅O₂ in hafnia's polar orthorhombic form, with Hf and Zr in alternate (001) planes, alone and with a neighbouring defect", "Capture at the (-1/-2) level of defects on a site of Hf in Hf₀.₅Zr₀.₅O₂ in hafnia's polar orthorhombic form, with Hf and Zr in alternate (001) planes", "Capture at the (-1/-2) level of Au on a cation's site, in several hosts"], "method": "Every value is calculated by DFT, and not measured, in our plane-wave PAW DFT code. Each is under its method's name: the screened hybrid HSE06; DD-r²SCAN, which is r²SCAN with a share of 1/ε∞ = 0.205 of unscreened exact exchange; the middle-range hybrid HISS; or plain r²SCAN, whose gap is too narrow. The cell has 144 sites, on r²SCAN's lattice, with one mean-value k-point and smooth cutoffs centred on 510 eV (HSE06 and HISS) and 540 eV (DD-r²SCAN and r²SCAN). Each charge's start came from a search of many sites, shapes and spins in r²SCAN and HSE06. HSE06 relaxed those starts. To find two states that a downhill path joins, one charge's structure is then given the other charge and relaxed. Each method relaxed both states at those spins, and followed each along the line through the minima, with closed shells kept unpolarised. Lower electronic states were searched for at both minima's structures, and not at the other points. The points take a looser SCF tolerance than the default, which moved a test's energy by under 0.2 meV. Where the carrier leaves its orbital on the defect, the difference of the two curves is extended as a straight line. Levels have Kumagai and Oba's correction (Phys. Rev. B 89, 195205), and count from that method's own band edges. The ions beyond the cell are added, as a second vibration that a point charge displaces, to the relaxation energies, Huang–Rhys factors, light, barriers and cross-sections. Cross-sections follow Alkauskas, Yan and Van de Walle (Phys. Rev. B 90, 075202), on each method's anharmonic curves. All take HSE06's electron–phonon coupling with the bands within 26 meV of the edge, uncorrected for the cell's charge, and a point charge's Sommerfeld factor at HSE06's harmonic mean mass. That analysis is by our own code. There is no spin–orbit coupling, dispersion term, vibrational entropy or narrowing of the gap by vibrations.", "lab_check": {"result": "This kind missed most of the marks that were set before it was compared with measurements. Only its levels passed. The figures are HSE06's, mostly for Si, Ge and GaN, and no gate oxide or silicon nitride was checked.", "levels": "Passed in HSE06 and DD-r²SCAN, and missed in the other two. 55 of 57 were found, and missed by 0.13 eV on average (10% of the gap), and by up to 0.67. DD-r²SCAN's missed by 0.13, HISS's by 0.18 and r²SCAN's by 0.28. Differences within a host missed by 0.14 eV, which is 90% of their mean size, though those over 0.2 eV had the right sign in 93% of pairs. The only three in oxides (Ga₂O₃ and ZnO) were all about 0.4 eV too shallow (34 to 71% of their depth). HSE06's gaps of GaN and AlN are 8% too narrow, and the other hybrids' 5 to 16% too wide. Oxides' gaps may be further off.", "relaxation_energies": "Missed. 20 were too large by 0.17 eV on average (53% of the measured mean), as an offset and not a factor, and the other hybrids' were larger still. In GaN about 0.07 eV of that comes from how the measured ones are defined. Changes within a host were good to 28%, and those over 0.1 eV had the right sign in 96% of pairs. Ten phonon energies were 37% too low, largely as they leave out the ions beyond the cell.", "light": "Missed. All 16 energies were too low, by 0.45 eV on average (17%; DD-r²SCAN's missed by 12% and HISS's by 11%) and by up to 1.3 in ZnO, though changes over 0.2 eV within a host all had the right sign. Ten widths in GaN were within 11% on average, but their order was unreliable.", "cross_sections": "Missed badly. 30 of 44 got a value. The 16 that release under three times their relaxation energy were off by a median factor of 10, and by up to 10⁵. The other 14 were off by a median factor of about 6,000, and by up to 10¹⁰ or more, nearly all too low, as were all 7 at attractive centres.", "barriers": "Missed. The cross-sections' own had a value for only 11, which missed by 0.02 eV on average, or as much as their size. Of the 16 classical barriers on the curves, 8 were under 0.1 eV, and the rest were 0.12 to 2.3 eV. So a high barrier or a small cross-section here doesn't show that the real capture is slow."}, "known_error": "A random sample, of 69 levels of 25 defects, was repeated in HSE06 in a cell about twice as large, at one k-point. In gaps over 2 eV the levels moved by 0.3% of the gap on average, the relaxation energies by 1.5% of their mean and the barriers by 5% of theirs. In narrower gaps those were 1.3%, 7% and 27%, the last mostly in a few cases. Cross-sections typically moved under twofold, but at worst by over 10⁵ (in Ge). By the later, fuller set of those repeats, about one in nine distances between the minima, and one in seven Huang–Rhys factors, moved by 10% or more. Searching 26 crossings in all coordinates changed their barriers by about 20% of their mean, and lowered 5 by over 0.1 eV. In a small cell, VASP's HSE06 repeated 172 sums of the two relaxation energies to 0.3% of their mean in the wider gaps, and to 0.5% in the narrower. In one more it ended in another electronic state, and was 55% higher. A barrier that rests on an extended curve is rough. Searching 47 defects again, with three times the random moves, found a state that was over 0.1 eV lower at 5 of their 154 stable charges (3%), all in oxides.", "definitions": "Q is the mass-weighted distance along the straight line from the higher charge's minimum (x = 0) to the lower's (x = 1). A charge's relaxation energy is its energy at the other's structure above its own minimum. Its phonon energy is from the cell's curvature along Q about that minimum, and its Huang–Rhys factor counts the phonons in its relaxation. A barrier on the curves is the least classical energy at which the two states meet, with the carrier at its band's edge. Tunnelling or a crossing off the line can make a real activation energy far lower, and a repulsive centre's field adds to it. Marcus's is (released − λ)²/4λ, for the mean relaxation energy λ, where the two are within twofold. A capture is inverted if it releases more than the final charge's relaxation energy. Light's energies are vertical ones, between the level and that band's edge. They're given where they lie in the gap and both charges keep the carrier on the defect, and don't show that it glows. A width is at half height, for a Gaussian. It takes one vibration along the line for all those in the cell, and so is narrower than they would give wherever soft and stiff ones both take part. A cross-section is for direct capture by many phonons alone, into one final structure, and is the coefficient over √(3kT/m), with the density-of-states mass. It leaves out capture through excited or hydrogen-like states, other vibrations, Auger capture and light, so a real one can be far larger. The carrier is taken to be in its band, though many oxides trap holes by themselves. A host's atom between the sites, with an empty site beside it, has sometimes just swung aside by about 1 Å, with its bonds whole. A small v is a vacancy.", "notes_with_values_in_HSE06_unless_they_name_another_method": ["In this host HSE06 traps a hole with no defect, about 0.35 eV from its band's edge. So a defect binds one only by as much as its level is deeper than that."], "band_gap_eV": {"HSE06": 5.62, "DD-r²SCAN": 6.33, "HISS": 6.49, "r²SCAN": 4.47}, "level_above_valence_band_eV": {"HSE06": 2.97, "DD-r²SCAN": 3.24, "HISS": 3.5, "r²SCAN": 2.31}, "distance_between_the_minima_u½Å": {"HSE06": 2.02, "DD-r²SCAN": 2.03, "HISS": 2.13, "r²SCAN": 1.87}, "longest_move_of_an_atom_Å": {"HSE06": 0.17, "DD-r²SCAN": 0.17, "HISS": 0.18, "r²SCAN": 0.17}, "part_of_each_relaxation_energy_from_ions_beyond_the_cell_eV": 0.29, "states": [{"charge": -1, "net_spin_μB": 0, "structure_in_HSE06": "One Au lies on a 7-fold site of Hf, with 5 O at 1.99 to 2.58 Å. Of the host's other atoms, these have drawn together: O–Hf from 3.44 to 2.56 Å.", "relaxation_energy_eV": {"HSE06": 1.26, "DD-r²SCAN": 1.29, "HISS": 1.43, "r²SCAN": 1.08}, "phonon_energy_meV": {"HSE06": 49, "DD-r²SCAN": 49, "HISS": 50, "r²SCAN": 47}, "Huang_Rhys_factor": {"HSE06": 23.0, "DD-r²SCAN": 24.0, "HISS": 26.0, "r²SCAN": 20.0}}, {"charge": -2, "net_spin_μB": 1, "structure_in_HSE06": "One Au lies on a 7-fold site of Hf, with 6 O at 2.08 to 2.66 Å. Of the host's other atoms, these have drawn together: O–Hf from 3.44 to 2.61 Å.", "relaxation_energy_eV": {"HSE06": 1.34, "DD-r²SCAN": 1.38, "HISS": 1.51, "r²SCAN": 1.16}, "phonon_energy_meV": {"HSE06": 44, "DD-r²SCAN": 45, "HISS": 45, "r²SCAN": 44}, "Huang_Rhys_factor": {"HSE06": 27.0, "DD-r²SCAN": 28.0, "HISS": 31.0, "r²SCAN": 23.0}}], "electron_capture": {"reaction": "Au_Hf(-1) + e⁻ → Au_Hf(-2)", "centre": "repulsive", "energy_released_eV": {"HSE06": 2.65, "DD-r²SCAN": 3.09, "HISS": 2.99, "r²SCAN": 2.16}, "barrier_rests_on_an_extended_curve_in": "HSE06", "Marcus's_barrier_eV": {"HSE06": 0.35, "DD-r²SCAN": 0.58, "HISS": 0.39, "r²SCAN": 0.24}, "emitted_light_eV": {"HSE06": 1.31, "DD-r²SCAN": 1.71, "HISS": 1.48, "r²SCAN": 1.0}, "its_width_at_0_K_eV": {"HSE06": 0.64, "DD-r²SCAN": 0.66, "HISS": 0.69, "r²SCAN": 0.6}, "absorbed_light_that_frees_the_carrier_eV": {"HSE06": 3.9, "DD-r²SCAN": 4.37, "HISS": 4.42, "r²SCAN": 3.24}, "direct_multiphonon_cross_section_at_300_K_cm²": {"HSE06": 3.9e-20, "DD-r²SCAN": 5.6e-22, "HISS": 1.8e-20, "r²SCAN": 3.6e-19}, "its_range_among_the_hybrids_in_decades": 1.8, "in_HSE06": {"coupling_eV_per_u½Å": 0.019, "coupling_taken_at": "Au_Hf(-2)", "Sommerfeld_factor_at_300_K": 0.015, "coefficient_at_300_K_cm³_per_s": 3.4e-13, "cross_section_cm²": {"150 K": 4.1e-21, "450 K": 2.1e-19}, "its_activation_energy_near_300_K_eV": 0.1}}, "hole_capture": {"reaction": "Au_Hf(-2) + h⁺ → Au_Hf(-1)", "centre": "attractive", "energy_released_eV": {"HSE06": 2.97, "DD-r²SCAN": 3.24, "HISS": 3.5, "r²SCAN": 2.31}, "Marcus's_barrier_eV": {"HSE06": 0.54, "DD-r²SCAN": 0.68, "HISS": 0.7, "r²SCAN": 0.31}, "emitted_light_eV": {"HSE06": 1.72, "DD-r²SCAN": 1.96, "HISS": 2.07, "r²SCAN": 1.23}, "its_width_at_0_K_eV": {"HSE06": 0.58, "DD-r²SCAN": 0.59, "HISS": 0.62, "r²SCAN": 0.54}, "absorbed_light_that_frees_the_carrier_eV": {"HSE06": 4.31, "DD-r²SCAN": 4.62, "HISS": 5.02, "r²SCAN": 3.47}, "doubts_on_the_cross_section": "With the coupling at Au_Hf(-2) instead, HSE06 gives 1e-22 cm². An attractive centre often captures much faster through its hydrogen-like states.", "direct_multiphonon_cross_section_at_300_K_cm²": {"HSE06": 9e-21, "DD-r²SCAN": 2.3e-22, "HISS": 1.7e-22, "r²SCAN": 2.5e-18}, "its_range_among_the_hybrids_in_decades": 1.7, "in_HSE06": {"coupling_eV_per_u½Å": 0.0094, "coupling_taken_at": "Au_Hf(-1)", "Sommerfeld_factor_at_300_K": 18.0, "coefficient_at_300_K_cm³_per_s": 6.6e-14, "cross_section_cm²": {"150 K": 2.7e-21, "450 K": 5.3e-20}, "its_activation_energy_near_300_K_eV": 0.09}}, "agreement_between_methods": {"the_level_lies": {"in the gap's upper half": "HSE06, DD-r²SCAN, HISS and r²SCAN"}, "the_lower_barrier_on_the_curves_is": {"the electron's": "HSE06, DD-r²SCAN, HISS and r²SCAN"}, "the_electron's_capture_is": {"inverted": "HSE06, DD-r²SCAN, HISS and r²SCAN"}, "the_hole's_capture_is": {"inverted": "HSE06, DD-r²SCAN, HISS and r²SCAN"}, "range_of_λ_among_the_hybrids_as_percent_of_its_mean": 13}, "atoms_in_HSE06": {"orbital_that_takes_the_carrier": "By Löwdin's projections at x = 0.5 and one k-point, which can make like atoms differ, it has 42% on Au1 (mostly d), 12% on O2 (mostly p), 12% on O1 (mostly p), 10% on O4 (mostly p) and 10% on O3 (mostly p), and 1% on the half of the atoms that is furthest from the defect.", "bonds_and_near_distances_that_change_most_Å_from_-1_to_-2": ["O3–Au1 2.048 → 2.238", "O4–Au1 2.060 → 2.222", "O2–Au1 2.003 → 2.157", "Zr1–O2 2.210 → 2.098", "Zr2–O1 2.175 → 2.067", "O1–Au1 1.988 → 2.084"], "columns": "atom | place at x = 0, in Å from the defect's middle | move to x = 1, in Å | moments at x = 0 and 1, in μB | Bader charges likewise", "nearest_atoms": ["Au1 | 0.00 0.00 0.00 | -0.02 -0.03 -0.03 | 0.00 0.56 | 1.28 0.98", "O1 | -0.99 -1.48 -0.88 | -0.05 -0.11 -0.08 | 0.00 0.10 | -1.19 -1.24", "O2 | 1.60 -0.82 -0.89 | 0.10 -0.07 -0.12 | 0.00 0.11 | -1.20 -1.26", "O3 | 1.12 1.39 1.01 | 0.05 0.11 0.08 | 0.00 0.09 | -1.23 -1.30", "O4 | -1.47 1.06 0.98 | -0.08 0.10 0.08 | 0.00 0.08 | -1.22 -1.28", "O5 | 0.39 -0.74 2.44 | -0.01 0.01 -0.04 | 0.00 0.00 | -1.32 -1.31", "O6 | 1.19 1.76 -1.61 | -0.01 -0.01 0.02 | 0.00 0.00 | -1.35 -1.35", "Zr1 | 2.20 0.23 -2.74 | 0.00 -0.03 0.01 | 0.00 0.01 | 2.75 2.74", "Zr2 | -0.41 -2.48 -2.72 | -0.01 -0.01 0.01 | 0.00 0.01 | 2.74 2.73"]}, "curves_in_HSE06": {"columns": "x | Q in u½Å | the cell's energy in eV above its own minimum, of Au_Hf(-1) | of Au_Hf(-2). Brackets mark a point that the curve leaves out, as one charge's electrons are changing their state there or before it, and a dash one that wasn't obtained.", "points": ["-1.33 | -2.67 | 2.632 | –", "-1.01 | -2.04 | 1.427 | (4.143)", "-0.69 | -1.39 | 0.624 | (3.118)", "-0.36 | -0.73 | 0.160 | 2.007", "0.00 | 0.00 | 0.000 | 1.053", "0.25 | 0.50 | 0.069 | 0.578", "0.50 | 1.01 | 0.263 | 0.251", "0.75 | 1.51 | 0.568 | 0.061", "1.00 | 2.02 | 0.970 | 0.000", "1.38 | 2.77 | 1.730 | 0.130", "1.81 | 3.65 | 2.797 | 0.585", "2.28 | 4.59 | 4.073 | 1.384", "2.78 | 5.61 | (5.535) | 2.580"]}, "host_crystal": {"primitive_cell_Å": ["0.0000 5.0511 0.0000", "-0.0077 0.0000 5.0781", "5.2654 0.0000 -0.0080"], "supercell_matrix": [[-2, 1, -1], [1, -2, -1], [-1, -2, 1]], "nearest_image_Å": 12.5, "means_over_directions_in_r²SCAN": {"optical_permittivity": 4.88, "static_permittivity": 23.6, "mean_longitudinal_optical_phonon_meV": 83}, "masses_of_one_band_and_valley_in_HSE06": {"electron": {"density_of_states": 1.8, "harmonic_mean": 1.8}, "hole": {"density_of_states": 2.5, "harmonic_mean": 1.7}}}, "run_times": ["HSE06 relaxation and search for lower electronic states in our DFT code, 3 runs (144 atoms): 27 to 45 s each on one H100.", "HSE06 in our DFT code: both charges' relaxations, the points of both curves, and the searches for lower electronic states (144 atoms): 209 s on one H100.", "HSE06 relaxation of the perfect supercell, and band edges in the primitive cell, in our DFT code (144 atoms): 24 s on one H200.", "HSE06 electron–phonon couplings with the band edges in our DFT code (144 atoms): 142 s on one H100.", "DD-r²SCAN in our DFT code: both charges' relaxations, the points of both curves, and the searches for lower electronic states (144 atoms): 297 s on one H100.", "DD-r²SCAN relaxation of the perfect supercell, and band edges in the primitive cell, in our DFT code (144 atoms): 24 s on one H200.", "HISS in our DFT code: both charges' relaxations, the points of both curves, and the searches for lower electronic states (144 atoms): 280 s on one H100.", "HISS relaxation of the perfect supercell, and band edges in the primitive cell, in our DFT code (144 atoms): 34 s on one H200.", "r²SCAN in our DFT code: both charges' relaxations, the points of both curves, and the searches for lower electronic states (144 atoms): 995 s on 32 vCPUs (AMD EPYC 9755).", "r²SCAN relaxation of the perfect supercell, and band edges in the primitive cell, in our DFT code (144 atoms): 17 s on 32 vCPUs (AMD EPYC)."]}